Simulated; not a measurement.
{"formula": "NbCo2", "space_group": "Fd-3m", "property": "relaxed structure and ground state", "method": {"name": "PBEsol", "program": "VASP 6.6.1", "in_general": "The crystal is relaxed with density functional theory in VASP, a plane-wave PAW code, using PBEsol, a GGA functional, with spin. DFT starts from a learned potential's guess (PET-MAD or PET-OMat) where that lies near the starting structure, and from the starting structure too where the guess goes far. A few collinear magnetic orders are tried wherever a moment survives, and the relaxation keeps the starting symmetry unless such an order lowers it. All this is at 0 K, for perfectly ordered crystals, without zero-point energy, spin–orbit coupling, a Hubbard U or long-range dispersion forces. VASP gives the energies, forces and stresses, and our own optimiser moves the atoms and the cell, with the stress corrected for the finite cutoff."}, "notes": ["This is the lowest state found from six collinear starts."], "structure": {"origin_choice": 2, "cell": {"a": 6.647}, "sites": [["Nb", "8a", 0.125, 0.125, 0.125], ["Co", "16d", 0.5, 0.5, 0.5]], "relaxed_in": "PBEsol", "starting_structure": "a measured one from the Crystallography Open Database", "before_relaxation": {"space_group": "Fd-3m", "origin_choice": 2, "cell": {"a": 6.774}, "sites": [["Nb", "8a", 0.125, 0.125, 0.125], ["Co", "16d", 0.5, 0.5, 0.5]]}}, "values": {"volume_Å3_per_atom": 12.24, "density_g_per_cm3": 9.54, "formation_energy_eV_per_atom": -0.198, "band_gap_eV": 0.0, "magnetic_order": "none"}, "measured": ["Measured at an unlisted temperature: a = 6.774 Å (Pargeter and Hume-Rothery, Journal of the Less-Common Metals 12, 366, 1967; COD 1525052). The relaxed volume is 5.5% smaller."], "notes_on_the_results": {"notes": ["Relaxed NbCo₂: space group Fd-3m, 6 atoms in the primitive cell, 12.24 Å³ per atom, 9.54 g/cm³", "Neighbours: Nb has 12 Co at 2.76 Å and 4 Nb at 2.88 Å. Co has 6 Co at 2.35 Å and 6 Nb at 2.76 Å [icosahedron].", "Formation energy: −0.198 eV per atom, from bcc Nb (space group Im-3m) and ferromagnetic hcp Co (space group P6_3/mmc).", "Magnetism: no moments.", "Band gap (PBEsol): none, so it is a metal. The density of states at the Fermi level, averaged over about 0.1 eV, is 1.50 per eV per atom."]}, "run_times": {"this_calculation": ["VASP, PBEsol single point, 12 runs: from 21 s (6 atoms, 7×7×7 k-mesh, light settings) to 3.5 min (12 atoms, 216 k-points, spin-polarised, light settings) on 16 vCPUs, summing to 18 min.", "The learned potential PET-OMat, finite-difference Hessian to precondition DFT's relaxation, 2 runs (6 atoms): 7 to 10 s each on 4 vCPUs (AMD EPYC).", "VASP, PBEsol relaxation, 2 runs (6 atoms, 7×7×7 k-mesh, spin-polarised, 3 steps): 2.2 to 2.4 min each on 16 vCPUs (AMD EPYC).", "VASP, PBEsol single point with band energies (6 atoms, 9×9×9 k-mesh, bands at 68 k-points): 75 s on 16 vCPUs (AMD EPYC).", "Together these used 6.3 vCPU-hours."]}}